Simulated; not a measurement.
{"formula": "Ni5O8", "space_group": "R-3m", "property": "magnetic ordering temperature, exchange couplings and magnons", "method": {"name": "r²SCAN linear response, with a classical Monte Carlo", "program": "The DFT code and UppASD 6.0.2", "known_error": "On insulators it came within a fifth of the measured ordering temperature for 10 of 16 in our first test, but within a quarter for only 3 of 11 in a second, where it gave 0.5 to 5 times the measured one."}, "notes": ["The spins are turned slightly, with all the electrons free to relax, and the energy is mapped on E = −Σ J e·e over pairs of unit vectors, so a positive J favours parallel spins.", "The response is on a k-mesh of 216 points, with 142 empty bands and a smearing of 0.05 eV.", "The response leaves out the U with which the crystal was relaxed.", "The Curie–Weiss temperature is much rougher than an ordering temperature, and can have the wrong sign where couplings compete.", "A coupling's neighbours are the number of such pairs that an atom of its first site has, on average.", "With the same couplings, quantum spins S would have mean-field and Curie–Weiss temperatures (S + 1)/S times as large as these classical ones.", "For Cr, Mn, Fe and Ni, r²SCAN's couplings are about 1.1 to 1.7 times too strong (judging by Alaei et al., arXiv:2504.15764). Classical spins order too low, which partly hides that in the temperature.", "An element's sites are numbered as they come in the structure.", "The remaining notes are on the crystal's structure and ground state.", "In our tests on oxides of divalent Mn or Ni, the gap in r²SCAN with a U was mostly too narrow, by up to 1.8 eV.", "r²SCAN+U can choose the wrong magnetic order, or give one to a crystal that really has none."], "structure": {"cell": {"a": 5.65, "c": 14.461}, "sites": [["Ni", "3a", 0, 0, 0], ["Ni", "3b", 0, 0, 0.5], ["Ni", "9d", 0.5, 0, 0.5], ["O", "6c", 0, 0, 0.2322], ["O", "18h", 0.1537, 0.8463, 0.0973]], "relaxed_in": "r²SCAN+U (U = 2.4 eV on Ni)", "starting_structure": "a calculated one, made by putting other elements into a structure from the Materials Project or the Crystallography Open Database and relaxing it with the learned potential PET-OMat"}, "values": {"curie_temperature_K": 386, "mean_field_temperature_K": 534, "curie_weiss_temperature_K": -550, "model_keeps_the_order": true, "magnon_bandwidth_meV": 166, "mean_spins_with_what_they_induce_μB": {"Ni1": 1.78, "Ni2": 1.78}, "chief_couplings": [{"pair": "Ni1–Ni2", "distance_Å": 4.06, "neighbours": 6, "spins": "opposed", "J_meV": -23.3}, {"pair": "Ni2–Ni2", "distance_Å": 5.65, "neighbours": 6, "spins": "parallel", "J_meV": -1.2}, {"pair": "Ni1–Ni1", "distance_Å": 5.82, "neighbours": 6, "spins": "parallel", "J_meV": -0.8}]}, "ground_state": {"method": "r²SCAN+U", "program": "dft", "energy_above_hull_meV_per_atom": 59, "magnetic_order": "ferrimagnetic"}, "notes_on_the_results": {"notes": ["In this calculation it is an insulator.", "All of one atom's couplings add up to: Ni1 +139, Ni2 +137 meV. In such a sum each counts as positive where it favours this order. The model fades them out between 7 and 14 Å, and each sum is of the faded ones, though the chief couplings are given whole. In the model, parallel spins lie 140 meV per spin above this order, with the structure held.", "In the model this order is stable against every small turn, so no spiral, canting or other order lies lower.", "The magnons are from linear spin-wave theory without anisotropy, and long waves travel at 59 km/s.", "The remaining notes are on the crystal's structure and ground state.", "Its opposed Ni moments are equal, as in an antiferromagnet, and it counts as ferrimagnetic only because no symmetry relates their sites."]}, "run_times": {"this_property": ["r²SCAN single point (13 atoms, 5×5×5 k-mesh, spin-polarised, light settings): 11 s on 4 vCPUs (AMD EPYC).", "r²SCAN single point with exchange couplings (13 atoms, 6×6×6 k-mesh, spin-polarised): 2.8 min on 16 vCPUs (AMD EPYC).", "UppASD, classical Heisenberg Monte Carlo temperature scan with the model's ground state and spin waves (2 spins and 176 couplings per cell, supercells of some thousands of spins): 24 s on 16 vCPUs (AMD EPYC).", "Together these used 52 vCPU-minutes."]}}